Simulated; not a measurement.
{"formula": "Sr2GaSbSe5", "space_group": "Cmc2_1", "property": "lattice thermal conductivity", "of": {"temperature_K": 300}, "method": {"name": "the phonons' Boltzmann equation with three-phonon, four-phonon and isotope scattering, and wave-like tunnelling between branches, on forces from r²SCAN+rVV10", "program": "The DFT code, phono3py 4.13 and FourPhonon 1.3, with our own scripts for the force constants", "known_error": "In our test of r²SCAN near 300 K on 44 crystals that are bonded in three dimensions, it lay typically 13% above single crystals' measured values and 50% above polycrystals', and one in ten was off by a factor of 2."}, "notes": ["The crystal is taken as perfectly ordered, and any mixing of its elements on one kind of site, as in a solid solution, would usually lower the conductivity, and greatly if their masses differ widely.", "The conductivity is a mean over directions, for the perfect lattice as it is at 0 K, whether or not that survives to this temperature.", "The force constants were fitted to the forces in 78 randomly displaced supercells, with Born charges found by perturbation theory with r²SCAN.", "The strongest bonds set the cubic forces' share, which says little of a loosely held atom.", "The carriers' medians are weighted by the heat that each mode carries, and that of the free path needn't be the product of the other two. These medians follow whichever modes still carry the heat, so more scattering can raise them.", "The carriers' speed along a direction is only its part that way, and the figures that name no direction are of the mean.", "Branches are counted from the lowest at each wavevector.", "The phonons' mesh has 390 wavevectors, and a listed mode's share of the heat is that of all its equivalent wavevectors together. The modes nearest Γ also stand for the longer waves that the mesh misses, so their shares, and those of the lowest frequencies, depend on the mesh.", "Tunnelling between branches is in the conductivity, and is left out of the shares of the heat and of the medians.", "An element's sites are numbered in the order in which the structure lists them.", "Wavevectors q are in the reciprocal axes of the conventional cell.", "The values leave out spin–orbit coupling.", "The remaining notes are on the crystal's structure and ground state.", "Without spin–orbit coupling, a narrow gap in r²SCAN+rVV10 of a compound of Sb, Te, Hg or Tl can be too wide as well as too narrow."], "values": {"conductivity_W_per_m_K": 1.1, "conductivity_by_axis_W_per_m_K": {"a": 1.9, "b": 0.65, "c": 0.8}, "isotopically_pure_conductivity_W_per_m_K": 1.1, "conductivity_in_100_nm_grains_W_per_m_K": 0.95, "conductivity_by_axis_within_one_100_nm_grain_W_per_m_K": {"a": 1.6, "b": 0.54, "c": 0.67}, "frequency_below_which_heat_is_carried_in_100_nm_grains_cm-1": {"50%": 41, "90%": 122}, "percent_of_heat_by_the_lowest_three_branches_in_100_nm_grains": 45, "lattice_thermal_diffusivity_mm2_per_s": 0.74, "isochoric_heat_capacity_MJ_per_m3_K": 1.49, "heat_carriers": {"median_free_path_nm": 12, "median_speed_km_per_s": 1.7, "median_lifetime_ps": 6.2, "percent_of_heat_capacity_that_carries_half_the_heat": 1.1}, "heat_carriers_along_the_best_direction": {"median_speed_km_per_s": 1.4, "median_lifetime_ps": 5.0, "percent_of_heat_capacity_that_carries_half_the_heat": 1.3}, "heat_carriers_along_the_worst_direction": {"median_speed_km_per_s": 1.3, "median_lifetime_ps": 9.7, "percent_of_heat_capacity_that_carries_half_the_heat": 0.23}, "frequency_below_which_heat_is_carried_cm-1": {"50%": 35, "90%": 107}, "percent_of_heat_by_frequency_cm-1": {"0 to 20": 24, "20 to 40": 32, "40 to 60": 18, "60 to 80": 9, "80 to 100": 6, "100 to 120": 3, "120 to 140": 2, "140 to 160": 1, "over 160": 5}, "percent_of_heat_by_branch": {"1": 22, "2": 20, "3": 10, "4": 13, "5": 3, "6": 3, "7 to 54": 30}, "modes_that_carry_the_most_heat": [{"branch": 1, "at": "q = (1/13, 0, 1/5)", "equivalent_wavevectors": 4, "frequency_cm-1": 17, "speed_km_per_s": 2.1, "lifetime_ps": 45, "percent_of_heat": 3.2}, {"branch": 2, "at": "q = (1/13, 1/3, 1/5)", "equivalent_wavevectors": 8, "frequency_cm-1": 21, "speed_km_per_s": 2.0, "lifetime_ps": 20, "percent_of_heat": 2.3}, {"branch": 2, "at": "q = (0, 1/3, 0)", "equivalent_wavevectors": 2, "frequency_cm-1": 14, "speed_km_per_s": 2.2, "lifetime_ps": 47, "percent_of_heat": 2.3}, {"branch": 4, "at": "q = (1/13, 1/3, 0)", "equivalent_wavevectors": 4, "frequency_cm-1": 34, "speed_km_per_s": 3.7, "lifetime_ps": 9.2, "percent_of_heat": 2.1}, {"branch": 1, "at": "q = (1/13, 0, 0)", "equivalent_wavevectors": 2, "frequency_cm-1": 15, "speed_km_per_s": 2.3, "lifetime_ps": 38, "percent_of_heat": 2.1}, {"branch": 3, "at": "q = (0, 0, 1/5)", "equivalent_wavevectors": 2, "frequency_cm-1": 17, "speed_km_per_s": 3.1, "lifetime_ps": 27, "percent_of_heat": 2.1}, {"branch": 2, "at": "q = (1/13, 0, 1/5)", "equivalent_wavevectors": 4, "frequency_cm-1": 17, "speed_km_per_s": 2.1, "lifetime_ps": 26, "percent_of_heat": 1.9}, {"branch": 4, "at": "q = (1/13, 1/3, 1/5)", "equivalent_wavevectors": 8, "frequency_cm-1": 39, "speed_km_per_s": 3.2, "lifetime_ps": 6.0, "percent_of_heat": 1.7}], "heat_capacity_weighted_anharmonic_linewidth_percent_of_frequency": 3.2, "cubic_forces_at_classical_thermal_displacements_percent_of_harmonic": 20, "four_phonon_percent_of_heat_carrying_phonons_scattering": 11, "tunnelling_percent_of_conductivity": 21}, "structure": {"cell": {"a": 4.092, "b": 18.335, "c": 12.836}, "sites": [["Sr", "4a", 0, 0.1137, 0], ["Sr", "4a", 0, 0.1254, 0.3597], ["Ga", "4a", 0, 0.4445, 0.2582], ["Sb", "4a", 0, 0.2075, 0.655], ["Se", "4a", 0, 0.0323, 0.6548], ["Se", "4a", 0, 0.2863, 0.0054], ["Se", "4a", 0, 0.3176, 0.3183], ["Se", "4a", 0, 0.3506, 0.6782], ["Se", "4a", 0, 0.4943, 0.9204]], "relaxed_in": "r²SCAN+rVV10", "starting_structure": "a calculated one from the Alexandria database"}, "ground_state": {"method": "r²SCAN+rVV10", "program": "dft", "energy_above_hull_meV_per_atom": 9, "magnetic_order": "none"}, "notes_on_the_results": {"notes": ["The conductivity would be 11% higher without four-phonon scattering, and 1% lower in the relaxation-time approximation.", "Our own correction for the longest sound waves, which phono3py's mesh samples poorly, gives 10% of the conductivity.", "The grains' walls are taken to scatter every phonon. The conductivity in grains includes 0.23 W/(m K) of tunnelling, which was calculated again with the walls' scattering added to the modes' widths. The values by axis within one grain include tunnelling.", "Tunnelling isn't calculated again for the mean values without four-phonon scattering and with one isotope of each element, but is held at 0.23 W/(m K).", "By the fitted force constants, the lowest optical mode at Γ is 21 cm⁻¹, with 65% of its kinetic energy on Se (37% on Se1 and 11% on Se5), 15% on Sb and 12% on Sr; and the lowest mode of the waves that double the cell, at q = (0, 0, 1/2), is 22 cm⁻¹, moving the atoms mostly along b, with 56% of its kinetic energy on Se (19% on Se1 and 12% on Se4), 17% on Sr and 17% on Sb. Under 40 cm⁻¹ the fit can be off by tens of cm⁻¹, and can hide a weak instability. A mode can be low because its atoms are heavy, so these shares needn't show which atom is held most loosely.", "A separate calculation of its harmonic spectrum, by frozen waves, found no imaginary mode at its own wavevectors."]}, "run_times": {"this_property": ["Drawing of randomly displaced supercells: 2 s on 4 vCPUs (AMD EPYC).", "r²SCAN+rVV10 single point, 82 runs: from 17 s (72 atoms, 4 k-points) to 2.5 min (90 atoms, 12 k-points) on 16 vCPUs, summing to 60 min.", "r²SCAN DFPT permittivity and Born charges with their ground state (18 atoms, 81 k-points, further k-points of its own for the field's response): 3.1 min on 16 vCPUs (Intel Xeon).", "phono3py and FourPhonon, phonon Boltzmann transport with three-phonon scattering and randomly sampled four-phonon processes, after a fit of force constants to given forces (18 atoms, 390 three-phonon q-points): 4.7 min on 16 vCPUs (AMD EPYC).", "Together these used 18 vCPU-hours."]}}